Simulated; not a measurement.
{"formula": "CaMg2As2", "space_group": "P-3m1", "property": "point defect", "of": {"defect": "interstitial Mg"}, "method": {"name": "r²SCAN supercell at one k-point, searched from several starting structures in PBEsol, corrected for its size, and set against HSE06's band edges", "program": "VASP 6.6.1, with our DFT code for the band edges and the permittivity, and pydefect 0.10.1 for the correction"}, "notes": ["Charges from +2 to 0 were calculated, in a supercell of 50 atoms whose images lie 10.4 Å apart. There, at one mean-value k-point, away from Γ, VASP relaxed six defect structures with PBEsol, and then, with r²SCAN, the best at each charge that the defect held. A relaxation stops, often at its first step in the second functional, once it is predicted to gain under 4 meV more in the first or 8 meV in the second, and that gain is counted. One that runs out of steps may have up to 50 meV left. The size correction (after Kumagai and Oba) uses a static permittivity of 13.2 to 15.6 by axis.", "Only its likeliest places were calculated, so a lower one may have been missed. Only the nearest neighbours are listed, so longer bonds may be left out.", "The remaining notes are on the crystal's structure and ground state.", "The gap in r²SCAN is typically 20 to 30% too narrow, by our tests."], "caution": "Some of these results are doubtful; see the notes after them.", "structure": {"cell": {"a": 4.347, "c": 7.117}, "sites": [["Ca", "1a", 0, 0, 0], ["Mg", "2d", "1/3", "2/3", 0.3662], ["As", "2d", "1/3", "2/3", 0.7492]], "relaxed_in": "r²SCAN", "starting_structure": "a measured one from the Crystallography Open Database"}, "values": {"host_band_gap_eV": 1.91, "stable_charges": [2, 1, 0], "further_charges_may_be_stable": true, "transition_levels": [{"charges": "+2/+1", "above_valence_band_eV": 1.8, "below_conduction_band_eV": 0.11, "kind": "shallow donor"}, {"charges": "+1/0", "above_valence_band_eV": 1.88, "below_conduction_band_eV": 0.03, "kind": "shallow donor"}], "formation_energy_with_fermi_level_at_valence_band_top_eV": {"+2": -0.52, "+1": 1.28, "0": 3.16}, "formation_energy_with_fermi_level_in_mid_gap_eV": 1.39, "growth_for_these_energies": {"favours_the_defect": "most", "chemical_potentials_from_elements_at_0_K_eV": {"Mg": 0.0}, "in_equilibrium_with": ["elemental Mg"]}, "opposite_growth": {"chemical_potentials_from_elements_at_0_K_eV": {"Mg": -1.52}, "in_equilibrium_with": ["solid CaAs₃ from the Materials Project", "solid CaAs from the Materials Project"], "adds_to_formation_energy_eV": 1.52}}, "ground_state": {"method": "r²SCAN", "program": "our DFT code", "energy_above_hull_meV_per_atom": 0, "magnetic_order": "none"}, "notes_on_the_results": {"notes": ["Aligned by the mean electrostatic potential, HSE06's valence-band top lies 0.21 eV below r²SCAN's, and its conduction-band bottom 0.04 eV above r²SCAN's, whose gap is 1.66 eV with the supercell's settings. Unless it is said below, a deep level stays put while those edges move, so its depth changes by that edge's shift.", "The level (+2/+1) is shallow: no deeper state of its electron was found by a search that began in PBEsol, and a hydrogen-like model with a calculated band mass of 0.39 free-electron masses binds it by roughly 0.11 eV. The level (+1/0) is shallow: no deeper state of its electron was found by a search that began in PBEsol, and a hydrogen-like model with a calculated band mass of 0.39 free-electron masses binds it by roughly 0.028 eV.", "At a charge of +2, it has 6 Mg at 2.89 Å, 6 As at 2.92 to 2.98 Å and 2 Ca at 3.58 to 3.61 Å.", "No run was made at a negative charge, since the search stops where PBEsol shows no level of the defect's own for more electrons, so such a state isn't ruled out.", "With the Fermi level less than 0.26 eV above the valence-band top its energy is below zero, so it would form until it had pushed the Fermi level back."], "on_the_method": {"known_error": "This sort of defect wasn't checked systematically, but donors' levels deeper than 0.1 eV were 0.4 eV from measured ones on average, and anion vacancies' 0.6 eV; formation energies were 0.5 eV off for Schottky and Frenkel pairs, nearly all in halides, and a like calculation of neutral oxygen vacancies was 0.8 eV off."}}, "run_times": {"this_property": ["Our DFT code, r²SCAN single point (5 atoms, 108 k-points): 4 s on 4 vCPUs (AMD EPYC).", "Our DFT code, HSE06 single point with band energies (5 atoms, 108 k-points, bands at 2 k-points): 23 s on 16 vCPUs (AMD EPYC).", "Our DFT code, r²SCAN single point with band energies (5 atoms, 196 k-points, bands at 4 k-points): 5 s on 4 vCPUs (AMD EPYC).", "Our DFT code, r²SCAN DFPT Γ-point phonons, permittivity and Born charges with their ground state (5 atoms, 144 k-points, 405-point k-mesh for the density and further k-points of its own for the field's response): 19 s on 16 vCPUs (AMD EPYC).", "pydefect, finite-size charge corrections, 5 runs: 2 to 3 s each on 4 vCPUs (AMD EPYC), summing to 11 s.", "Its runs, timed or not, include those on the perfect crystal, and any on an element, but not those behind its hull of competing phases."]}}